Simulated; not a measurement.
{"subject": "Diffusion of Ca along the coincidence interface of Rh(111) with O-terminated α-quartz SiO2(0001)", "series": ["Solutes and the host's own atoms diffusing along the coincidence interface of Rh(111) with O-terminated α-quartz SiO2(0001), in which the moving element changes", "Diffusion of Ca along interfaces of Rh (fcc), in which the liner or cap changes"], "method": "Plane-wave PAW r²SCAN, at a cutoff of 540 eV, with no spin–orbit coupling, zero-point energy, tunnelling or entropy. The periodic cell has 160 sites and one defect, 9.7 Å from its images. Its size is fixed, as are the atoms at its second interface, 14.8 Å away through the Rh and 11.1 Å on the other side. The perfect crystal's cell has 108 sites, and meshes that are about as dense. A learned potential proposed the defect's forms and the hops between them, some of several atoms at once, from 4.5 Å into the Rh, where heights are negative, to 1.0 Å beyond the interface. The guest wasn't tried on the sites of the SiO2 or inside that, where it may lie lower. An optimiser of ours then relaxed on r²SCAN's forces the forms that might be lowest, and the forms and saddles of the lowest routes, aiming at 0.03 eV/Å, on 6 k-points and with a Gaussian smearing of 0.25 eV. Those runs had no spin. It passed by those of the host's hops that the potential, corrected by the case's DFT results, put about 0.3 eV or more under their route's top. For some lesser hop it found only a path that stays under the route's top, and no saddle. Hops in which atoms pass from site to site in a ring round the cell were left out. Each relaxed hop was traced from end to end, in steps that move no atom by more than about 1 Å, so a short one may have no points but its ends and its top. No frequencies were calculated. Each energy is a single point on 28 k-points, with a search for lower electronic states, extrapolated from a smearing of 0.15 eV. There the program solves a few k-points and interpolates to the rest, and the search's trials take a coarser mesh. The other methods are such single points on r²SCAN's deciding structures, on 28 k-points, scaled to their own volume of Rh: PBEsol (510 eV, lengths × 0.9943) and RPBE (510 eV, lengths × 1.0142). Lengths, charges and moments are r²SCAN's. A route is a chain of hops that carries Ca on without end, at least partly along the named direction, and its migration barrier is its highest point over that defect's lowest form. A guest and its vacancy or extra atom travel together, within about half the cell's width, so routes on which they part are left out. Each activation energy counts from the lowest state in its own cell, so where the interface binds the mover it can have a higher one than the crystal and still carry more. An activation energy adds the cost of forming that defect from the lowest state of Ca in the same cell, with the host's atoms taken from or given to the perfect crystal.", "known_errors": "In random cases without a gap, a second search, twice as hard and on another potential, changed the easiest direction's value by 0.03 eV on average (2% of the mean value), and by over 0.1 eV in 4 of 32, and the other direction's by 0.02 eV on average (1% of the mean value), and by over 0.1 eV in 3 of 32. In tests, mostly of metals' grain boundaries, a new search in a cell of about twice the area changed the easiest direction's value by 0.15 eV on average (8% of the mean value), and by over 0.1 eV in 7 of 12, and the other direction's by 0.13 eV on average (6% of the mean value), and by over 0.1 eV in 3 of 11. One ordered boundary or interface at 0 K isn't a real one, which is more disordered and has many routes.", "lab_check": "This sort missed its lab check, of activation energies along wires' interfaces. Differences between liners or caps were off by 0.39 eV, or 128% of their measured size. Real liners and caps are often amorphous, and ours are crystals.", "clean_interface": {"method": "r²SCAN", "surface_cells_of_wire_and_partner": [13, 4], "angle_between_their_shortest_lattice_vectors_deg": 13.9, "wire_strain_percent": 0, "partner_principal_strains_percent": [-1.5, -1.5], "wire_thickness_A": 14.8, "partner_thickness_A": 11.1, "wire_atoms_in_a_full_layer": 13, "wire_atoms_added_at_the_interface": 1, "wires_outer_layers": [{"atoms": 1, "spacing_from_the_partners_first_layer_A": -0.61}, {"atoms": 13, "spacing_from_the_partners_first_layer_A": 1.71}], "pairs_across_the_interface": {"Rh-O": {"shortest_A": 1.97, "within_2.5_A": {"pairs_per_nm2": 20.9, "mean_A": 2.13}}, "Rh-Si": {"shortest_A": 2.73, "within_3.04_A": {"pairs_per_nm2": 3.7, "mean_A": 2.9}}}, "work_of_parting_one_layer_within_the_wire_J_m2": 4.72, "found_by": "learned potentials' searches over translations and the number of the wire's atoms, with the lowest forms relaxed in r²SCAN. The orientation and termination were chosen, and the interface was kept sharp."}, "doubts": ["Some of these results are doubtful; see the notes after them."], "in_the_perfect_crystal": [{"defect": "Ca on a site", "searched": {"PET-MAD": {"starts": 5, "forms": 1}, "r²SCAN": {"forms": 1}}, "forms": [{"form": "A", "Ca": {"neighbours_A": {"Rh": [2.75, 2.75, 2.75, 2.75, 2.75, 2.75, 2.75, 2.75, 2.75, 2.75, 2.75, 2.75]}, "next_atom_beyond_those_A": 3.78, "Voronoi_volume_A3": 14.8, "from_the_nearest_Rh_site_A": 0.0, "Bader_charge_e": 1.2}, "over_the_lowest_form_eV": {"r²SCAN": 0.0}}], "lowest_form_over_the_lowest_state_of_Ca_here_eV": {"r²SCAN": 0.0, "PBEsol": 0.0, "RPBE": 0.0}}, {"defect": "Ca in place of Rh, with one Rh vacancy", "searched": {"PET-MAD": {"starts": 20, "forms": 5, "paths": 8}, "r²SCAN": {"forms": 2, "paths": 2}}, "forms": [{"form": "A", "Ca": {"neighbours_A": {"Rh": [2.66, 2.66, 2.66, 2.66, 2.77, 2.77, 2.9, 2.9, 2.9, 2.9, 3.04]}, "next_atom_beyond_those_A": 3.49, "Voronoi_volume_A3": 16.9, "from_the_nearest_Rh_site_A": 0.37, "Bader_charge_e": 1.24}, "emptiest_Rh_site_before_it_was_emptied": {"neighbours_A": {"Rh": [2.69, 2.69, 2.69, 2.69, 2.69, 2.69, 2.69, 2.69, 2.69, 2.69, 2.69, 2.69]}, "next_atom_beyond_those_A": 3.8, "Voronoi_volume_A3": 13.7}, "nearest_atom_to_that_site_now_A": 2.32, "Ca_to_that_A": 2.32, "over_the_lowest_form_eV": {"r²SCAN": 0.0}}, {"form": "B", "Ca": {"neighbours_A": {"Rh": [2.75, 2.75, 2.75, 2.75, 2.75, 2.76, 2.76, 2.76, 2.76, 2.77, 2.77, 2.77]}, "next_atom_beyond_those_A": 3.77, "Voronoi_volume_A3": 14.8, "from_the_nearest_Rh_site_A": 0.02, "Bader_charge_e": 1.2}, "emptiest_Rh_site_before_it_was_emptied": {"neighbours_A": {"Rh": [2.69, 2.69, 2.69, 2.69, 2.69, 2.69, 2.69, 2.69, 2.69, 2.69, 2.69, 2.69]}, "next_atom_beyond_those_A": 3.8, "Voronoi_volume_A3": 13.7}, "nearest_atom_to_that_site_now_A": 2.59, "Ca_to_that_A": 4.64, "over_the_lowest_form_eV": {"r²SCAN": 0.44}}], "lowest_form_over_the_lowest_state_of_Ca_here_eV": {"r²SCAN": 1.36, "PBEsol": 1.56, "RPBE": 1.24}, "main_hops": [{"hop": 1, "between_forms": ["A", "A"], "atoms_that_move_A": [["Ca", 1.96]], "Ca_at_the_top": {"neighbours_A": {"Rh": [2.53, 2.53, 2.54, 2.54]}, "next_atom_beyond_those_A": 3.0, "Voronoi_volume_A3": 18.2, "Bader_charge_e": 1.24}, "top_over_its_two_ends_eV": {"r²SCAN": [0.33, 0.33]}, "top_over_the_lowest_form_eV": {"r²SCAN": 0.33}}, {"hop": 2, "between_forms": ["A", "B"], "atoms_that_move_A": [["Rh", 2.55]], "Rh_at_the_top": {"neighbours_A": {"Rh": [2.45, 2.46, 2.48, 2.48]}, "next_atom_beyond_those_A": 2.88, "Voronoi_volume_A3": 17.2, "Bader_charge_e": 0.0}, "top_over_its_two_ends_eV": {"r²SCAN": [1.8, 1.36]}, "top_over_the_lowest_form_eV": {"r²SCAN": 1.8}}], "lowest_route_in_any_direction": {"hops_in_a_repeat": 7, "repeat_A": 2.69, "highest_hop": 2, "migration_barrier_eV": {"r²SCAN": 1.8, "PBEsol": 1.95, "RPBE": 1.67}}}, {"defect": "Ca as an interstitial, or on a site beside an interstitial Rh atom", "not_calculated": "The learned potential put this defect's forms, and any routes that it found, over 1 eV above another's."}], "at_the_interface": [{"defect": "Ca on a site", "searched": {"PET-MAD": {"starts": 42, "forms": 25}, "r²SCAN": {"forms": 1}}, "forms": [{"form": "A", "Ca": {"height_A": 0.56, "neighbours_A": {"O": [2.2, 2.32, 2.44, 2.47, 2.69]}, "next_atom_beyond_those_A": 2.83, "Voronoi_volume_A3": 15.6, "from_the_nearest_Rh_site_A": 1.56, "Bader_charge_e": 1.52}, "host_atoms_well_off_their_sites": 3, "over_the_lowest_form_eV": {"r²SCAN": 0.0}}], "lowest_form_over_the_lowest_state_of_Ca_here_eV": {"r²SCAN": 0.29, "PBEsol": 0.75, "RPBE": 0.82}}, {"defect": "Ca in place of Rh, with one Rh vacancy", "searched": {"PET-MAD": {"starts": 292, "forms": 287, "paths": 362}, "r²SCAN": {"forms": 15, "paths": 10, "further_tops_looked_at": 7}}, "forms": [{"form": "A", "Ca": {"height_A": 0.71, "neighbours_A": {"O": [2.23, 2.25, 2.37, 2.49, 2.5]}, "next_atom_beyond_those_A": 2.8, "Voronoi_volume_A3": 15.4, "from_the_nearest_Rh_site_A": 1.72, "Bader_charge_e": 1.53}, "emptiest_Rh_site_before_it_was_emptied": {"height_A": 1.38, "neighbours_A": {"O": [1.97, 2.06, 2.07, 2.1]}, "next_atom_beyond_those_A": 2.46, "Voronoi_volume_A3": 12.4}, "nearest_atom_to_that_site_now_A": 1.81, "Ca_to_that_A": 2.88, "host_atoms_well_off_their_sites": 1, "over_the_lowest_form_eV": {"r²SCAN": 0.0}}, {"form": "B", "Ca": {"height_A": 0.35, "neighbours_A": {"O": [2.21, 2.24]}, "next_atom_beyond_those_A": 2.55, "Voronoi_volume_A3": 16.6, "from_the_nearest_Rh_site_A": 1.32, "Bader_charge_e": 1.48}, "emptiest_Rh_site_before_it_was_emptied": {"height_A": -1.06, "neighbours_A": {"Rh": [2.46, 2.57, 2.61, 2.62, 2.64, 2.64, 2.66, 2.66, 2.68, 2.75], "O": [2.82, 2.99, 3.19]}, "next_atom_beyond_those_A": 3.69, "Voronoi_volume_A3": 13.6}, "nearest_atom_to_that_site_now_A": 2.26, "Ca_to_that_A": 2.97, "host_atoms_well_off_their_sites": 1, "over_the_lowest_form_eV": {"r²SCAN": 2.09}}, {"form": "C", "Ca": {"height_A": 0.25, "neighbours_A": {"O": [2.17, 2.2, 2.38]}, "next_atom_beyond_those_A": 2.7, "Voronoi_volume_A3": 16.5, "from_the_nearest_Rh_site_A": 1.35, "Bader_charge_e": 1.46}, "emptiest_Rh_site_before_it_was_emptied": {"height_A": -0.89, "neighbours_A": {"O": [2.26, 2.84, 3.05], "Rh": [2.64, 2.64, 2.64, 2.65, 2.68, 2.71, 2.71, 2.73, 2.74]}, "next_atom_beyond_those_A": 3.26, "Voronoi_volume_A3": 13.5}, "nearest_atom_to_that_site_now_A": 2.44, "Ca_to_that_A": 3.33, "host_atoms_well_off_their_sites": 2, "over_the_lowest_form_eV": {"r²SCAN": 2.74}}, {"form": "D", "Ca": {"height_A": 0.27, "neighbours_A": {"O": [2.19, 2.23, 2.36]}, "next_atom_beyond_those_A": 2.68, "Voronoi_volume_A3": 16.9, "from_the_nearest_Rh_site_A": 1.44, "Bader_charge_e": 1.45, "moment_muB": -0.0}, "emptiest_Rh_site_before_it_was_emptied": {"height_A": -1.06, "neighbours_A": {"Rh": [2.46, 2.57, 2.61, 2.62, 2.64, 2.64, 2.66, 2.66, 2.68, 2.75], "O": [2.82, 2.99, 3.19]}, "next_atom_beyond_those_A": 3.69, "Voronoi_volume_A3": 13.6}, "nearest_atom_to_that_site_now_A": 2.31, "Ca_to_that_A": 3.0, "host_atoms_well_off_their_sites": 1, "over_the_lowest_form_eV": {"r²SCAN": 3.08}}], "lowest_form_over_the_lowest_state_of_Ca_here_eV": {"r²SCAN": 0.0, "PBEsol": 0.0, "RPBE": 0.0}, "main_hops": [{"hop": 1, "between_forms": ["B", "D"], "atoms_that_move_A": [["Rh", 3.13], ["Ca", 1.77]], "Ca_at_the_top": {"height_A": 1.17, "neighbours_A": {"O": [2.19, 2.19, 2.41, 2.45, 2.56]}, "next_atom_beyond_those_A": 2.85, "Voronoi_volume_A3": 14.6, "Bader_charge_e": 1.51, "moment_muB": 0.0}, "top": "A saddle that converged only to 0.09 eV/Å.", "top_over_its_two_ends_eV": {"r²SCAN": [1.06, 0.07]}, "top_over_the_lowest_form_eV": {"r²SCAN": 3.15}}, {"hop": 2, "between_forms": ["D", "C"], "atoms_that_move_A": [["Rh", 2.58], ["O", 0.89]], "Rh_at_the_top": {"height_A": -0.94, "neighbours_A": {"O": [2.18], "Rh": [2.59, 2.64, 2.67, 2.67, 2.68, 2.71, 2.79]}, "next_atom_beyond_those_A": 3.21, "Voronoi_volume_A3": 16.5, "Bader_charge_e": 0.17, "moment_muB": 0.62}, "top_over_its_two_ends_eV": {"r²SCAN": [0.09, 0.42]}, "top_over_the_lowest_form_eV": {"r²SCAN": 3.17}}], "lowest_route_along_[-101]": {"hops_in_a_repeat": 19, "repeat_A": {"[-101]": 9.41, "[1-21]": 2.33}, "highest_hop": 2, "migration_barrier_eV": {"r²SCAN": 3.17, "PBEsol": 3.71, "RPBE": 3.49}}, "lowest_route_along_[1-21]": {"hops_in_a_repeat": 19, "repeat_A": {"[-101]": 9.41, "[1-21]": 2.33}, "highest_hop": 2, "migration_barrier_eV": {"r²SCAN": 3.17, "PBEsol": 3.71, "RPBE": 3.49}}}, {"defect": "Ca as an interstitial, or on a site beside an interstitial Rh atom", "searched": {"PET-MAD": {"starts": 314, "forms": 120, "paths": 186}, "r²SCAN": {"forms": 13, "paths": 6, "further_tops_looked_at": 6}}, "forms": [{"form": "A", "Ca": {"height_A": 1.26, "neighbours_A": {"O": [2.14, 2.36, 2.37, 2.39, 2.45, 2.55], "Rh": [2.55], "Si": [2.64]}, "next_atom_beyond_those_A": 2.85, "Voronoi_volume_A3": 13.0, "from_the_nearest_Rh_site_A": 2.28, "Bader_charge_e": 1.48}, "host_atoms_well_off_their_sites": 4, "over_the_lowest_form_eV": {"r²SCAN": 0.0}}, {"form": "B", "Ca": {"height_A": 1.19, "neighbours_A": {"O": [2.11, 2.23, 2.25, 2.32, 2.42], "Rh": [2.54]}, "next_atom_beyond_those_A": 2.78, "Voronoi_volume_A3": 13.1, "from_the_nearest_Rh_site_A": 2.22, "Bader_charge_e": 1.47}, "host_atoms_well_off_their_sites": 1, "over_the_lowest_form_eV": {"r²SCAN": 1.16}}, {"form": "C", "Ca": {"height_A": -0.23, "neighbours_A": {"O": [2.13, 2.16]}, "next_atom_beyond_those_A": 2.81, "Voronoi_volume_A3": 15.7, "from_the_nearest_Rh_site_A": 0.51, "Bader_charge_e": 1.4}, "Rh_atom_farthest_off_a_site": {"height_A": 0.77, "neighbours_A": {"O": [2.04, 2.07, 2.35], "Rh": [2.37, 2.4]}, "next_atom_beyond_those_A": 2.73, "Voronoi_volume_A3": 12.7, "from_the_nearest_Rh_site_A": 2.13}, "Ca_to_that_A": 3.69, "host_atoms_well_off_their_sites": 2, "over_the_lowest_form_eV": {"r²SCAN": 2.18}}, {"form": "D", "Ca": {"height_A": 1.1, "neighbours_A": {"O": [2.11, 2.23, 2.25, 2.31]}, "next_atom_beyond_those_A": 2.54, "Voronoi_volume_A3": 13.7, "from_the_nearest_Rh_site_A": 2.19, "Bader_charge_e": 1.49}, "host_atoms_well_off_their_sites": 4, "over_the_lowest_form_eV": {"r²SCAN": 2.86}}], "lowest_form_over_the_lowest_state_of_Ca_here_eV": {"r²SCAN": 0.97, "PBEsol": 1.44, "RPBE": 1.64}, "main_hops": [{"hop": 1, "between_forms": ["C", "D"], "atoms_that_move_A": [["Ca", 2.29], ["O", 1.15], ["O", 0.89]], "Ca_at_the_top": {"height_A": 0.77, "neighbours_A": {"O": [2.03, 2.19, 2.24]}, "next_atom_beyond_those_A": 2.49, "Voronoi_volume_A3": 15.9, "Bader_charge_e": 1.48}, "top_over_its_two_ends_eV": {"r²SCAN": [1.13, 0.45]}, "top_over_the_lowest_form_eV": {"r²SCAN": 3.31}}, {"hop": 2, "between_forms": ["D", "B"], "atoms_that_move_A": [["Rh", 2.48], ["Rh", 2.24], ["O", 1.03], ["O", 0.97]], "Rh_at_the_top": {"height_A": -0.83, "neighbours_A": {"Rh": [2.35, 2.44, 2.52, 2.57]}, "next_atom_beyond_those_A": 2.91, "Voronoi_volume_A3": 17.7, "Bader_charge_e": 0.19, "moment_muB": 0.55}, "top_over_its_two_ends_eV": {"r²SCAN": [0.85, 2.55]}, "top_over_the_lowest_form_eV": {"r²SCAN": 3.71}}], "lowest_route_along_[-101]": {"highest_hop": 2, "migration_barrier_eV": {"r²SCAN": 3.71, "PBEsol": 4.15, "RPBE": 3.43}}, "lowest_route_along_[1-21]": {"highest_hop": 2, "migration_barrier_eV": {"r²SCAN": 3.71, "PBEsol": 4.15, "RPBE": 3.43}}}], "result": {"in the perfect crystal": {"carried_in_r²SCAN_by": "Ca in place of Rh, with one Rh vacancy", "activation_energy_eV": {"r²SCAN": 3.16, "PBEsol": 3.51, "RPBE": 2.91}}, "along [-101]": {"carried_in_r²SCAN_by": "Ca in place of Rh, with one Rh vacancy", "activation_energy_eV": {"r²SCAN": 3.17, "PBEsol": 3.71, "RPBE": 3.49}}, "along [1-21]": {"carried_in_r²SCAN_by": "Ca in place of Rh, with one Rh vacancy", "activation_energy_eV": {"r²SCAN": 3.17, "PBEsol": 3.71, "RPBE": 3.49}}, "segregation_energy_eV_negative_if_bound": {"r²SCAN": -4.97, "PBEsol": -5.16, "RPBE": -5.14}, "easiest_top_over_the_lowest_state_in_the_perfect_crystal_eV": {"r²SCAN": -1.81, "PBEsol": -1.45, "RPBE": -1.65}, "easiest_direction_less_the_perfect_crystal_eV": {"r²SCAN": 0.01, "PBEsol": 0.2, "RPBE": 0.58}, "agreement": "In PBEsol and RPBE the activation energy is higher along the interface. In r²SCAN the difference is within 0.05 eV of zero. They span 0.57 eV, or 98% of the largest.", "with_the_segregation_energy_counted": {"about": "That difference plus the segregation energy is the change in the activation energy of the flux of Ca, while it's dilute and in equilibrium with the perfect crystal. A strongly bound one soon fills its sites, and then gains less.", "easiest_direction_less_the_perfect_crystal_eV": {"r²SCAN": -4.97, "PBEsol": -4.95, "RPBE": -4.56}, "agreement": "The methods agree on the sign. In r²SCAN, PBEsol and RPBE that flux has a lower activation energy along the interface. They span 0.41 eV, or 8% of the largest."}, "log10_rates": {"about": "The common logarithm of (kT/h) exp(−E/kT), per second, with that activation energy as E. The prefactor is assumed, and entropies and correlation are left out, so it may be off by a few powers of ten.", "at_100_C": {"easiest direction": {"r²SCAN": -29.9, "PBEsol": -37.2, "RPBE": -34.2, "spread": 7.3}, "perfect crystal": {"r²SCAN": -29.8, "PBEsol": -34.5, "RPBE": -26.4, "spread": 8.1}}, "at_400_C": {"easiest direction": {"r²SCAN": -10.6, "PBEsol": -14.6, "RPBE": -13.0, "spread": 4.0}, "perfect crystal": {"r²SCAN": -10.5, "PBEsol": -13.1, "RPBE": -8.6, "spread": 4.5}}}}, "structures": {"of": "Ca in place of Rh, with one Rh vacancy, at the interface, relaxed in r²SCAN", "cell_A": [[9.4058, 2.3273, 0.0], [-6.7184, 6.982, 0.0], [1.2485, 0.1723, 25.9086]], "interface_at_z_A": 12.95, "symbols": "Si Si Si Si O O O O O O O O Rh Rh Rh Rh Rh Rh Rh Rh Rh Rh Rh Rh Rh O O O O O O O O Si Si Si Si O O O O O O O O Si Si Si Si O O O O O O O O Si Si Si Si O O O O O O O O Si Si Si Si O O O O O O O O Rh Rh Rh Rh Rh Rh Rh Rh Rh Rh Rh Rh Rh Rh Rh Rh Rh Rh Rh Rh Rh Rh Rh Rh Rh Rh Rh Rh Rh Rh Rh Rh Rh Rh Rh Rh Rh Rh Rh Rh Rh Rh Rh Rh Rh Rh Rh Rh Rh Rh Rh Rh Rh Rh Rh Rh Rh Rh Rh Rh Rh Rh Rh Rh Rh Rh Rh Rh Rh Rh Rh Rh Rh Rh Rh Rh Rh Ca", "lowest_form_A": [[6.76, 2.8, 22.11], [3.54, 5.82, 22.06], [2.09, 1.31, 22.21], [-1.37, 5.14, 22.06], [6.55, 1.61, 23.21], [3.37, 4.38, 22.75], [-4.51, 6.91, 23.08], [-1.42, 3.8, 22.94], [-1.53, 6.42, 23.09], [1.36, 2.38, 23.24], [3.61, 6.9, 23.31], [6.4, 4.16, 22.87], [-2.98, 6.44, 24.56], [2.43, 1.87, 24.94], [1.06, 4.14, 24.84], [-0.33, 6.39, 24.82], [5.12, 1.81, 24.82], [3.71, 4.15, 24.73], [2.33, 6.46, 24.86], [1.05, 8.77, 24.84], [6.4, 4.16, 24.82], [5.03, 6.44, 24.83], [3.72, 8.83, 24.82], [-0.25, 1.8, 24.83], [-1.66, 4.07, 24.86], [4.68, 1.23, 13.79], [1.13, 3.98, 13.75], [9.22, 1.73, 14.0], [5.52, 5.94, 13.59], [0.29, 6.44, 13.8], [3.9, 3.72, 13.87], [-4.14, 6.16, 14.1], [7.92, 3.93, 13.98], [1.02, 5.31, 14.72], [4.27, 2.43, 14.79], [-3.73, 4.75, 14.78], [8.98, 3.08, 14.87], [5.68, 2.84, 15.52], [2.41, 5.94, 15.24], [0.82, 1.6, 15.41], [-2.23, 4.88, 15.39], [0.23, 4.92, 16.07], [3.32, 1.85, 15.94], [4.82, 6.46, 16.02], [8.15, 2.51, 16.16], [6.66, 2.52, 16.78], [3.37, 6.04, 16.54], [1.9, 1.48, 16.6], [-1.25, 4.71, 16.65], [-0.43, 8.02, 17.26], [3.34, 4.6, 17.3], [-4.91, 6.98, 17.24], [-1.34, 3.22, 17.26], [-1.52, 5.76, 17.85], [1.7, 2.55, 17.79], [2.96, 7.17, 17.62], [6.54, 3.55, 18.0], [-0.98, 7.15, 18.5], [2.52, 3.79, 18.44], [3.69, 8.42, 18.34], [7.28, 4.89, 18.52], [-2.19, 7.91, 19.26], [1.4, 4.71, 19.14], [9.24, 2.29, 19.05], [6.15, 5.9, 18.99], [0.23, 6.97, 19.55], [3.56, 3.32, 19.57], [4.73, 7.99, 19.49], [-1.1, 2.26, 19.74], [1.04, 5.79, 20.28], [4.35, 2.13, 20.33], [5.68, 6.88, 20.17], [9.09, 3.3, 20.31], [5.8, 2.63, 20.82], [2.37, 6.3, 21.04], [1.16, 1.29, 20.88], [-2.47, 5.28, 20.88], [0.1, 5.15, 21.4], [3.56, 1.65, 21.65], [4.91, 6.0, 21.26], [8.27, 2.67, 21.55], [-2.9, 5.52, 1.06], [2.53, 0.87, 1.04], [1.18, 3.21, 1.12], [-0.2, 5.52, 1.03], [-1.52, 7.84, 1.12], [3.85, 3.2, 1.04], [2.5, 5.52, 1.12], [1.17, 7.86, 1.05], [6.54, 3.21, 1.04], [5.16, 5.52, 1.05], [3.87, 7.86, 1.06], [-0.17, 0.85, 1.1], [-1.54, 3.2, 1.11], [-1.51, 4.72, 3.28], [-2.83, 7.05, 3.29], [2.53, 2.4, 3.26], [1.18, 4.74, 3.28], [-0.16, 7.05, 3.26], [5.22, 2.4, 3.28], [3.87, 4.72, 3.26], [2.53, 7.05, 3.29], [7.9, 2.4, 3.25], [6.56, 4.72, 3.27], [-4.19, 4.74, 3.24], [-5.53, 7.06, 3.26], [-0.16, 2.4, 3.28], [-0.14, 3.96, 5.47], [-1.48, 6.28, 5.47], [3.89, 1.63, 5.47], [2.56, 3.95, 5.47], [1.22, 6.29, 5.47], [6.58, 1.63, 5.47], [5.24, 3.96, 5.46], [3.89, 6.28, 5.46], [2.55, 8.61, 5.47], [7.93, 3.95, 5.46], [-2.84, 3.95, 5.46], [-4.17, 6.28, 5.47], [1.2, 1.62, 5.47], [1.22, 3.19, 7.64], [-0.11, 5.51, 7.63], [-1.45, 7.84, 7.67], [3.91, 3.18, 7.68], [2.58, 5.5, 7.7], [1.23, 7.84, 7.66], [6.6, 3.18, 7.68], [5.26, 5.51, 7.64], [3.92, 7.84, 7.67], [-0.12, 0.86, 7.66], [-1.46, 3.18, 7.68], [-2.8, 5.5, 7.67], [2.58, 0.85, 7.67], [2.6, 2.39, 9.86], [1.28, 4.71, 9.86], [-0.09, 7.08, 9.83], [5.31, 2.39, 9.88], [3.92, 4.71, 9.87], [2.61, 7.05, 9.9], [7.96, 2.37, 9.9], [6.61, 4.69, 9.87], [5.28, 7.05, 9.82], [-5.46, 7.04, 9.87], [-0.1, 2.39, 9.84], [-1.42, 4.71, 9.88], [-2.77, 7.03, 9.86], [3.97, 1.58, 11.92], [2.6, 3.97, 12.26], [1.24, 6.33, 11.93], [5.28, 3.94, 11.99], [3.99, 6.31, 12.04], [2.65, 8.6, 12.0], [7.98, 3.98, 11.98], [-2.73, 3.95, 11.97], [-4.1, 6.3, 12.11], [1.26, 1.61, 11.95], [-0.06, 3.95, 12.0], [-1.43, 6.27, 11.97], [6.87, 1.68, 13.67]], "top_of_the_easiest_route_A": [[6.76, 2.8, 22.11], [3.54, 5.82, 22.06], [2.09, 1.31, 22.21], [-1.37, 5.14, 22.06], [6.55, 1.61, 23.21], [3.37, 4.38, 22.75], [-4.51, 6.91, 23.08], [-1.42, 3.8, 22.94], [-1.53, 6.42, 23.09], [1.36, 2.38, 23.24], [3.61, 6.9, 23.31], [6.4, 4.16, 22.87], [-2.98, 6.44, 24.56], [2.43, 1.87, 24.94], [1.06, 4.14, 24.84], [-0.33, 6.39, 24.82], [5.12, 1.81, 24.82], [3.71, 4.15, 24.73], [2.33, 6.46, 24.86], [1.05, 8.77, 24.84], [6.4, 4.16, 24.82], [5.03, 6.44, 24.83], [3.72, 8.83, 24.82], [-0.25, 1.8, 24.83], [-1.66, 4.07, 24.86], [5.08, 1.54, 13.69], [1.22, 4.04, 13.76], [9.53, 1.75, 14.01], [5.14, 7.16, 13.62], [0.12, 6.42, 13.88], [4.26, 4.02, 13.76], [-3.78, 6.92, 15.22], [8.05, 3.99, 13.99], [0.99, 5.34, 14.74], [4.56, 2.75, 14.74], [-4.0, 5.33, 15.15], [9.02, 3.02, 14.86], [5.8, 3.2, 15.66], [2.34, 6.0, 15.33], [0.85, 1.59, 15.39], [-2.33, 4.86, 15.39], [0.17, 4.84, 16.04], [3.37, 2.26, 15.66], [4.72, 6.62, 16.14], [8.23, 2.48, 16.18], [6.76, 2.54, 16.8], [3.26, 6.12, 16.66], [2.14, 1.36, 16.36], [-1.27, 4.69, 16.7], [-0.49, 8.05, 17.19], [3.36, 4.7, 17.38], [-4.91, 7.0, 17.31], [-1.43, 3.21, 17.26], [-1.57, 5.8, 17.82], [1.95, 2.45, 17.64], [2.84, 7.26, 17.72], [6.66, 3.47, 18.11], [-0.96, 7.17, 18.46], [2.56, 3.71, 18.4], [3.66, 8.5, 18.4], [7.27, 4.88, 18.58], [-2.15, 7.89, 19.28], [1.37, 4.55, 19.12], [9.2, 2.37, 19.1], [6.12, 5.9, 19.0], [0.3, 6.9, 19.43], [3.6, 3.3, 19.57], [4.68, 7.99, 19.54], [-1.09, 2.36, 19.8], [1.06, 5.7, 20.22], [4.36, 2.12, 20.34], [5.66, 6.9, 20.19], [9.09, 3.37, 20.35], [5.82, 2.61, 20.82], [2.38, 6.22, 20.98], [1.17, 1.33, 20.88], [-2.48, 5.28, 20.89], [0.08, 5.16, 21.37], [3.56, 1.64, 21.66], [4.93, 6.0, 21.28], [8.28, 2.72, 21.58], [-2.9, 5.52, 1.06], [2.53, 0.87, 1.04], [1.18, 3.21, 1.11], [-0.2, 5.51, 1.03], [-1.52, 7.83, 1.12], [3.84, 3.2, 1.04], [2.5, 5.52, 1.12], [1.17, 7.86, 1.05], [6.54, 3.21, 1.04], [5.16, 5.53, 1.05], [3.86, 7.86, 1.06], [-0.17, 0.85, 1.11], [-1.54, 3.2, 1.1], [-1.52, 4.72, 3.28], [-2.84, 7.05, 3.29], [2.53, 2.4, 3.25], [1.18, 4.74, 3.27], [-0.17, 7.05, 3.26], [5.22, 2.4, 3.27], [3.87, 4.72, 3.26], [2.52, 7.05, 3.29], [7.9, 2.39, 3.25], [6.56, 4.72, 3.27], [-4.2, 4.74, 3.24], [-5.54, 7.05, 3.26], [-0.16, 2.4, 3.27], [-0.14, 3.95, 5.46], [-1.48, 6.28, 5.47], [3.89, 1.63, 5.46], [2.55, 3.95, 5.45], [1.2, 6.27, 5.47], [6.58, 1.64, 5.46], [5.23, 3.95, 5.45], [3.89, 6.27, 5.46], [2.55, 8.59, 5.48], [7.93, 3.96, 5.47], [-2.84, 3.95, 5.46], [-4.17, 6.28, 5.47], [1.22, 1.62, 5.47], [1.22, 3.19, 7.64], [-0.13, 5.51, 7.66], [-1.47, 7.82, 7.65], [3.9, 3.18, 7.66], [2.57, 5.5, 7.68], [1.22, 7.83, 7.66], [6.6, 3.18, 7.66], [5.26, 5.52, 7.65], [3.91, 7.84, 7.67], [-0.12, 0.84, 7.65], [-1.46, 3.17, 7.67], [-2.8, 5.5, 7.67], [2.56, 0.85, 7.67], [2.6, 2.4, 9.85], [1.25, 4.74, 9.85], [-0.15, 7.04, 9.83], [5.28, 2.4, 9.78], [3.91, 4.75, 9.86], [2.56, 7.04, 9.9], [7.95, 2.37, 9.85], [6.61, 4.74, 9.87], [5.31, 7.04, 9.84], [-5.47, 7.02, 9.87], [-0.11, 2.39, 9.83], [-1.46, 4.7, 9.93], [-2.77, 7.01, 9.86], [5.25, 3.97, 11.91], [2.65, 4.08, 12.23], [1.1, 6.35, 11.98], [6.61, 1.67, 11.95], [3.98, 6.34, 11.96], [2.62, 8.59, 12.04], [8.05, 3.89, 11.93], [-4.0, 6.28, 12.01], [1.33, 1.57, 11.96], [0.07, 3.84, 11.96], [-2.75, 8.6, 11.91], [-1.86, 6.7, 14.38], [-2.47, 3.48, 13.53]]}, "notes_on_the_results": {"doubts": ["For Ca in place of Rh, with one Rh vacancy, at the interface: in this narrow cell it can travel through its periodic image, by a closed row of displaced atoms or by leaving a part of itself behind, which is no lone defect's route. Such forms, and the hops whose proposed paths do so, were set aside. ", "For Ca as an interstitial, or on a site beside an interstitial Rh atom, at the interface: the host can rebuild around it into a structure that is 1.80 eV lower in r²SCAN, at the relaxations' settings. That was set aside, so its forms here are only metastable, and a route through rebuilt ones might have a lower top.", "For Ca as an interstitial, or on a site beside an interstitial Rh atom, at the interface: it probably lies lower just beyond the searched zone, so it may not stay at the interface."]}, "run_times": ["search for forms and paths on the learned potential PET-MAD, 26 runs (107 to 161 atoms): 2 to 2,665 s each on 8 vCPUs (AMD EPYC, AMD EPYC 9755, Intel Xeon).", "search for forms and paths on the learned potential PET-MAD, 4 runs (159 to 161 atoms): 24 to 14,265 s each on 16 vCPUs (AMD EPYC, AMD EPYC 9755).", "force constants on the learned potential PET-MAD, from which DFT's optimiser starts, 20 runs (159 to 161 atoms): 46 to 303 s each on 8 vCPUs (AMD EPYC, AMD EPYC 9755, Intel Xeon).", "r²SCAN relaxations of forms, paths and saddles in the DFT code, 28 runs (159 to 161 atoms): 12 to 425 s each on one H100.", "r²SCAN single point, with a search for lower electronic states, in the DFT code, 19 runs (107 to 161 atoms): 40 to 105 s each on one H100.", "PBEsol stresses of the perfect crystal, for its lattice, in the DFT code (1 atoms): 6 s on 16 vCPUs (AMD EPYC).", "PBEsol single point, with a search for lower electronic states, in the DFT code, 11 runs (107 to 161 atoms): 22 to 30 s each on one H100.", "RPBE stresses of the perfect crystal, for its lattice, in the DFT code (1 atoms): 5 s on 16 vCPUs (AMD EPYC).", "RPBE single point, with a search for lower electronic states, in the DFT code, 10 runs (107 to 161 atoms): 24 to 35 s each on one H100.", "RPBE single point, with a search for lower electronic states, in the DFT code (160 atoms): 27 s on one H200.", "r²SCAN relaxations of forms, paths and saddles in the DFT code, 5 runs (107 to 108 atoms): 462 to 822 s each on 8 vCPUs (AMD EPYC 9755).", "r²SCAN single point, with a search for lower electronic states, in the DFT code (108 atoms): 37 s on one H200."]}